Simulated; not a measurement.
{"formula": "Mg3Zn3In8", "space_group": "Immm", "property": "relaxed structure and formation energy", "method": {"name": "r²SCAN", "program": "dft", "known_error": "On alloys and other crystals with few anions or none in our tests, it missed measured formation enthalpies by 0.05 eV per atom and volumes by 1.5% on average. Its competing phases and elements may have used any of our builds. Put on one zero, their energies agreed within 0.13 meV per atom in nine of ten, but about one magnetic run in fifty ended in another state."}, "notes": ["The hull is built from a list of measured and predicted phases of these elements, in the same method. Most of those were relaxed by a learned potential and then loosely by DFT, which in a few left the potential's cell as it was.", "The states at the Fermi level are averaged over about 0.1 eV.", "A label such as Mg1 counts that element's sites, in the structure's order.", "The formation energy is relative to hcp Mg, hcp Zn and tetragonal In.", "Our list of phases has no other structure of this formula, so none was compared."], "caution": "Some of these results are doubtful; see the notes after them.", "structure": {"cell": {"a": 4.288, "b": 12.154, "c": 12.227}, "sites": [["Mg", "2a", 0, 0, 0], ["Mg", "4i", 0, 0, 0.2858], ["Zn", "2d", 0.5, 0, 0.5], ["Zn", "4h", 0, 0.1192, 0.5], ["In", "8l", 0, 0.3078, 0.1383], ["In", "8l", 0, 0.3702, 0.3735]], "relaxed_in": "r²SCAN", "before_relaxation": {"source": "a guess, made by putting other elements into a known structure and scaling its cell", "space_group": "Immm", "cell": {"a": 4.6, "b": 10.964, "c": 12.712}, "sites": [["Mg", "2a", 0, 0, 0], ["Mg", "4i", 0, 0, 0.2886], ["Zn", "2d", 0.5, 0, 0.5], ["Zn", "4h", 0, 0.1596, 0.5], ["In", "8l", 0, 0.2876, 0.1449], ["In", "8l", 0, 0.3707, 0.3602]]}}, "values": {"formation_energy_eV_per_atom": -0.011, "energy_above_hull_meV_per_atom": 78, "cohesive_energy_eV_per_atom": 2.06, "band_gap_eV": 0.0, "states_at_fermi_level_per_eV_per_atom": 0.36, "unenhanced_sommerfeld_coefficient_mJ_per_K2_per_mol_of_atoms": 0.85, "density_g_per_cm3": 6.19, "volume_Å3_per_atom": 22.76, "magnetic_order": "none", "dimensions_of_bonding": 3, "is_polar": false, "nearest_neighbours_Å": {"Zn–Zn": 2.59, "Zn–In": 2.87, "In–In": 2.97, "Mg–Zn": 2.99, "Mg–In": 3.08}, "neighbours": {"Mg1": "8 In at 3.08 Å and 2 Mg at 3.49 Å", "Mg2": "4 Zn (2 at 2.99 and 2 at 3.39 Å), 8 In at 3.30 Å and 1 Mg at 3.49 Å", "Zn1": "4 Zn at 2.59 Å, 4 In at 2.88 Å and 4 Mg at 3.39 Å", "Zn2": "3 Zn (2 at 2.59 and 1 at 2.90 Å), 6 In (4 at 2.87 and 2 at 3.42 Å) and 2 Mg at 2.99 Å", "In1": "3 Zn (2 at 2.87 and 1 at 2.88 Å), 4 In (1 at 2.97, 2 at 3.05 and 1 at 3.38 Å) and 2 Mg at 3.30 Å", "In2": "5 In at 2.97 to 3.16 Å, 4 Mg (2 at 3.08 and 2 at 3.30 Å) and 1 Zn at 3.42 Å"}, "lowest_mixture_of_other_formulas": [{"formula": "Mg2In5", "space_group": "P4/mbm", "share_of_atoms": 0.375, "formation_energy_eV_per_atom": -0.096, "structure_is_by_analogy": true}, {"formula": "MgZn2", "space_group": "P6_3/mmc", "share_of_atoms": 0.321, "formation_energy_eV_per_atom": -0.165, "structure_is_from": "the Materials Project"}, {"formula": "In", "share_of_atoms": 0.304}], "energy_above_that_mixture_meV_per_atom": 78}, "notes_on_the_results": {"notes": ["DFT reaches this structure both by itself and after a learned potential has taken the relaxation's first steps. No distortion of lower symmetry was looked for, except any that an order of spins or orbitals brings, so the crystal may be unstable against one.", "The crystal's relaxation moved far from the starting structure.", "No moments survive from a start with parallel spins."]}, "run_times": {"relaxation_and_ground_state": ["The learned potential PET-MAD, first guess at the structure, which DFT may not use (14 atoms): 22 s on 4 vCPUs (AMD EPYC).", "r²SCAN single point, 4 runs (14 atoms): from 12 s (96 k-points, light settings) to 26 s (45 k-points, spin-polarised) on 4 vCPUs (AMD EPYC), summing to 82 s.", "r²SCAN single point (14 atoms, 288 k-points): 12 s on 16 vCPUs (AMD EPYC).", "r²SCAN relaxation, 5 runs (14 atoms): from 12 s (81 k-points, 6 steps) to 21 s (288 k-points, 5 steps) on 16 vCPUs (AMD EPYC), summing to 82 s.", "r²SCAN single point with band energies (14 atoms, 160 k-points, bands at 114 k-points): 17 s on 16 vCPUs (AMD EPYC).", "Together these used 37 vCPU-minutes."]}}